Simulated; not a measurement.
{"step": "Si• + HF → Si–F + H", "site": "a dangling bond on Si, backed by three Si", "place": "0.5 Å into the Si from interface 2, the lower (001) face of Si under HfSiO₄", "stack": "HfSiO₄ on Si(001)", "series": ["a molecule that passivates one dangling bond and frees an H atom (at H126, a dangling bond on Si, backed by three Si) in a stack of HfSiO₄ on Si(001), by the molecule", "the step X• + HF → X–F + H (X is the site's own atom), at the dangling bonds in a stack of HfSiO₄ on Si(001)"], "model": "The clean cell has 234 atoms and is 10.9 × 10.9 Å in the plane. It repeats 17 Å of Si and 16 Å of amorphous HfSiO₄, with no vacuum. The cell is a periodic stack of 17 Å of Si(001), at its own r²SCAN lattice in the plane, and 16 Å of amorphous HfSiO₄, of about 5.5 g/cm³. The channel's two faces have 24 Si–O and 4 Si–H bonds, and 2 Si–Si between their own atoms. The film has just enough oxygen to close every shell. The learned potentials NEP89 and PET-MAD melted the film and cooled it over about 160 ps, with restraints that kept the faces' chosen bonds, the layers and a small dipole, and kept it from crystallising. It was chosen from several such quenches for a clean gap and a weak field in the channel, in r²SCAN. r²SCAN made and undid 24 defects in it, to let it settle, and relaxed its atoms and its period. A real interface has many local structures, and this is only one model.", "method": "Plane-wave PAW DFT in our DFT code, with waves that fade out about a cutoff of 510 eV and end at 561, the one k-point (¼, ¼, ¼) and 0.01 eV of Gaussian smearing. A model of springs sketched routes for this step, with its possible partners and the sides from which they meet. A learned potential followed those, and proposed 3 routes. The meta-GGA r²SCAN took a single point at each one's top, and relaxed the ends of each, with all atoms free in a fixed lattice. It ran a climbing-image nudged elastic band of five inner images on 3 of them, and the one with about the lowest top is given, with a preference for the named bonds and for low ends. The screened hybrid HSE06 then relaxed that route's ends and band again. The values in the double range-separated hybrid HISS and the long-range corrected hybrid LC-ωPBE are single points on HSE06's structures. The values in r²SCAN+rVV10 and the GGA RPBE are single points on r²SCAN's structures. The periodic images of each stage's fitted dipole are removed by this study's own model of layered dielectrics. Every functional's start, top and end were solved with a search for lower electronic states. This is one step at one site of one model, and another mechanism can be lower. The energies have no vibrations, tunnelling or temperature.", "known_errors": "Against 10 measured activation energies of H₂'s reaction with dangling bonds and of the H's loss, with zero-point terms, HSE06 was 0.35 eV off on average (16% of their size). That missed our marks, but beat predicting no change between like cases. The others' mean misses were: HISS 0.36 eV (17%), r²SCAN 0.39 eV (18%). At the Si and Ge of a channel, its barriers counted from H₂ in the gas were on average 0.33 eV too low (21%), and its energies to free an H atom 0.48 eV too high (18%). Some of the measured barriers count from H₂ dissolved in the oxide, which could move that first error by 0.1 eV (6%) either way. Those are all in Si, SiGe, SiC or SiO₂, and no other material's, passivant's or step's energy was checked. In 162 cases drawn at random, a wider search from another seed found a top over 0.1 eV lower in r²SCAN for 11, by up to 1.05 eV (65% of its barrier). In 124 cases, VASP's r²SCAN barrier on the same structures differed by 0.01 eV on average (0.9%). A site alone was relaxed once from the clean stack's structure, with no search for lower forms. ", "notes": ["In HSE06 and r²SCAN the H that is given off ends bonded to Si16, and not as a free atom."], "conventions": "The reaction energy is the end's less the start's. Each is this route's own local minimum, with the reactants or the products side by side, and their lowest form can lie well under it. Atoms keep their numbers in the clean stack, but for added ones and the site's own H, which follow those, and z runs across the layers. Each near atom is given in one periodic image, so a bond may cross the cell's edge. An IAO charge is an atom's charge in our DFT code's intrinsic atomic orbitals.", "bonds_in_HSE06": {"broken": ["Si16–Si22", "F235–H236"], "formed": ["Si8–F235", "Si16–H236"]}, "barrier_eV": {"HSE06": 1.44, "HISS": 1.65, "LC-ωPBE": 1.66, "r²SCAN": 1.41, "r²SCAN+rVV10": 1.43, "RPBE": 1.14}, "reverse_barrier_eV": {"HSE06": 1.64, "HISS": 1.83, "LC-ωPBE": 1.87, "r²SCAN": 1.7, "r²SCAN+rVV10": 1.69, "RPBE": 1.47}, "reaction_energy_eV": {"HSE06": -0.19, "HISS": -0.19, "LC-ωPBE": -0.21, "r²SCAN": -0.28, "r²SCAN+rVV10": -0.25, "RPBE": -0.33}, "eV over the neutral dangling bond alone and HF in the gas": {"start": {"HSE06": -0.22, "HISS": -0.28, "LC-ωPBE": -0.25, "r²SCAN": -0.41, "r²SCAN+rVV10": -0.58, "RPBE": 0.13}, "top": {"HSE06": 1.22, "HISS": 1.37, "LC-ωPBE": 1.42, "r²SCAN": 1.0, "r²SCAN+rVV10": 0.86, "RPBE": 1.27}, "end": {"HSE06": -0.42, "HISS": -0.47, "LC-ωPBE": -0.45, "r²SCAN": -0.69, "r²SCAN+rVV10": -0.83, "RPBE": -0.19}}, "eV over the neutral passivated site alone and a free H atom": {"start": {"HSE06": -0.52, "HISS": -0.47, "LC-ωPBE": -0.38, "r²SCAN": -0.63, "r²SCAN+rVV10": -0.73, "RPBE": -0.37}, "top": {"HSE06": 0.93, "HISS": 1.17, "LC-ωPBE": 1.28, "r²SCAN": 0.78, "r²SCAN+rVV10": 0.71, "RPBE": 0.77}, "end": {"HSE06": -0.71, "HISS": -0.66, "LC-ωPBE": -0.59, "r²SCAN": -0.91, "r²SCAN+rVV10": -0.98, "RPBE": -0.7}}, "reaction_energy_between_the_separated_parts_eV": {"HSE06": 0.29, "HISS": 0.19, "LC-ωPBE": 0.14, "r²SCAN": 0.22, "r²SCAN+rVV10": 0.15, "RPBE": 0.5}, "agreement_of_the_functionals": {"spread_of_the_barrier": "0.52 eV, or 36% of HSE06's barrier", "all_give_the_reaction_energy_one_sign": true}, "paths": {"HSE06": {"distance_along_it_angstrom": [0.0, 1.46, 2.7, 3.78, 4.74, 6.07, 7.55], "uncorrected_energy_eV": [0.0, 0.16, 0.29, 0.43, 0.52, 1.44, -0.2], "lengths_angstrom": {"Si8–F235": [2.81, 2.43, 2.58, 2.77, 2.84, 1.85, 1.61], "Si16–Si22": [2.35, 2.35, 2.35, 2.35, 2.34, 2.38, 2.87], "Si16–H236": [4.11, 3.97, 3.71, 3.44, 2.68, 1.95, 1.53], "F235–H236": [0.97, 0.99, 0.96, 0.93, 0.93, 1.15, 2.72]}}, "r²SCAN": {"distance_along_it_angstrom": [0.0, 1.41, 2.56, 3.87, 4.76, 6.01, 7.45], "uncorrected_energy_eV": [0.0, 0.16, 0.29, 0.45, 0.56, 1.41, -0.29], "lengths_angstrom": {"Si8–F235": [2.85, 2.45, 2.54, 2.76, 2.78, 1.87, 1.61], "Si16–Si22": [2.36, 2.36, 2.35, 2.35, 2.35, 2.38, 2.79], "Si16–H236": [4.12, 3.98, 3.78, 3.18, 2.66, 1.97, 1.54], "F235–H236": [0.97, 1.0, 0.97, 0.93, 0.93, 1.15, 2.71]}}}, "hydrogen's_vibrations_in_r²SCAN": {"moving_atoms_with_all_others_held": ["H236"], "harmonic_modes_per_cm": {"start": [835, 929, 2887], "top": ["1078i", 538, 1088], "end": [542, 644, 1859]}, "zero_point_energy_to_add_eV": {"barrier": {"H": -0.188, "D": -0.133}, "reverse_barrier": {"H": -0.088, "D": -0.062}, "reaction_energy": {"H": -0.1, "D": -0.07}}}, "rates": {"about": "Estimates as (kT/h) exp(−barrier/kT), with any zero-point term above, and with no entropy or tunnelling. They are for atoms that already lie as at that end, so the supply of a reactant isn't in them. A barrier under 0.15 eV has none, nor has a path with no top between its ends, or an end that is held or that lies over a dip. The isotope ratio is from the harmonic partition functions of the modes above. An error of 0.1 eV is a factor of 18 at 125 °C, and of 6 at 400 °C.", "forward at 125 °C": {"log10_per_second": {"HSE06": -2.9, "HISS": -5.6, "LC-ωPBE": -5.7, "r²SCAN": -2.5, "r²SCAN+rVV10": -2.8, "RPBE": 0.9}, "spread_in_decades": 6.6, "rate_over_that_with_D_for_every_moving_H": 4.7}, "forward at 400 °C": {"log10_per_second": {"HSE06": 3.8, "HISS": 2.2, "LC-ωPBE": 2.1, "r²SCAN": 4.0, "r²SCAN+rVV10": 3.8, "RPBE": 6.0}, "spread_in_decades": 3.9, "rate_over_that_with_D_for_every_moving_H": 2.5}, "reverse at 125 °C": {"log10_per_second": {"HSE06": -6.7, "HISS": -9.1, "LC-ωPBE": -9.6, "r²SCAN": -7.5, "r²SCAN+rVV10": -7.4, "RPBE": -4.6}, "spread_in_decades": 5.0, "rate_over_that_with_D_for_every_moving_H": 2.3}, "reverse at 400 °C": {"log10_per_second": {"HSE06": 1.5, "HISS": 0.1, "LC-ωPBE": -0.2, "r²SCAN": 1.1, "r²SCAN+rVV10": 1.2, "RPBE": 2.8}, "spread_in_decades": 3.0, "rate_over_that_with_D_for_every_moving_H": 1.7}}, "electrons_in_HSE06": {"gap of Si, eV": 1.13, "start": {"iao_charges": {"F235": -0.53, "H236": 0.45, "Si8": -0.01}, "hirshfeld_spins": {"Si8": 0.57}, "localised orbitals over the valence edge of Si": [{"eV": -0.09, "spin": "up", "filling": 1.0, "largest_shares": {"Si8": 0.39, "Si15": 0.06}}, {"eV": 1.39, "spin": "down", "filling": 0.0, "largest_shares": {"Si8": 0.26, "Si15": 0.04}}]}, "top": {"iao_charges": {"F235": -0.45, "H236": 0.3, "Si8": 0.3}, "hirshfeld_spins": {"Si8": 0.21, "Si16": 0.07, "H236": 0.06, "Si22": 0.06}, "localised orbitals over the valence edge of Si": [{"eV": 0.94, "spin": "up", "filling": 1.0, "largest_shares": {"Si8": 0.19, "H236": 0.09, "Si22": 0.06, "Si16": 0.05}}]}, "end": {"iao_charges": {"F235": -0.54, "H236": -0.08, "Si8": 0.61}, "hirshfeld_spins": {"Si22": 0.36, "Si16": 0.09, "H236": 0.08}, "localised orbitals over the valence edge of Si": [{"eV": 0.89, "spin": "down", "filling": 0.0, "largest_shares": {"Si22": 0.3, "H236": 0.08, "Si16": 0.07}}]}}, "ends_in_HSE06": {"start": [{"atom": "F235", "bonds_angstrom": {"H236": 0.966}}, {"atom": "H236", "bonds_angstrom": {"F235": 0.966}}, {"atom": "Si8", "bonds_angstrom": {"Si15": 2.32, "Si16": 2.338, "Si5": 2.389}, "bond_angles_degrees": [105.0, 112.0, 112.2]}], "end": [{"atom": "F235", "bonds_angstrom": {"Si8": 1.611}}, {"atom": "H236", "bonds_angstrom": {"Si16": 1.528}}, {"atom": "Si8", "bonds_angstrom": {"F235": 1.611, "Si15": 2.332, "Si16": 2.352, "Si5": 2.403}, "bond_angles_degrees": [103.2, 106.2, 107.1, 108.1, 111.9, 119.7]}]}, "near_atoms_in_HSE06_angstrom": {"start": {"H236": [-0.72, 1.66, -2.15], "F235": [-1.26, 1.84, -1.37], "Si16": [0.17, 0.78, 1.76], "Si8": [-1.64, -0.13, 0.6], "Si1": [1.35, 2.45, 0.59], "O119": [2.11, 1.96, -0.75], "O118": [0.33, 3.62, 0.09], "Si19": [1.54, -0.61, 3.11], "O234": [0.15, 1.47, -3.34], "O137": [2.08, -0.32, -2.96], "O122": [3.6, -0.39, -0.73], "Si15": [-2.57, -1.94, 1.71], "O121": [2.26, -2.73, -1.05], "Si5": [-3.43, 1.43, 0.36], "Si22": [-1.17, 2.13, 3.15], "Si211": [0.78, 0.07, -3.89], "O159": [-0.33, -1.11, -3.79], "Si11": [2.98, -2.06, 1.95], "Si3": [2.12, -3.56, 0.36], "O188": [-2.8, -0.26, -3.19], "O123": [-4.0, 1.35, -1.16], "Si4": [4.43, -0.86, 0.62], "Si6": [-0.89, 4.61, 0.52], "Si140": [-1.91, -1.17, -4.16], "Si23": [-3.9, -0.65, 3.18], "O213": [-0.5, 4.15, -3.06], "Hf224": [0.76, 3.22, -4.17], "O124": [-1.56, 5.23, -0.84]}, "top, those over 0.1 Å from the start": {"H236": [0.0, 0.0, 0.0], "F235": [-0.8, -0.42, -0.71], "Si8": [-1.78, -0.07, 0.82], "O118": [0.25, 3.5, 0.05], "O123": [-3.87, 1.46, -1.23], "Hf224": [0.7, 3.15, -4.13]}, "end, those over 0.1 Å from the start": {"H236": [1.06, -0.41, 0.36], "F235": [-1.31, -0.65, -0.94], "Si16": [0.42, 0.49, 1.42], "O119": [2.22, 2.09, -0.76], "O118": [0.24, 3.52, 0.07], "O123": [-3.86, 1.43, -1.21]}}, "other_routes_in_r²SCAN": ["Its top lies 0.07 eV under the given one's, and in it Si5–Si8 also breaks.", "Its top lies 0.01 eV over the given one's."], "run_times": ["r²SCAN relaxation in our DFT code (234 atoms): 97 s on 16 vCPUs (AMD EPYC).", "r²SCAN single point with a search for lower states in our DFT code, 6 runs (233 to 235 atoms): 160 to 601 s each on 16 vCPUs (AMD EPYC, Intel Xeon).", "sketches of the reaction's routes from a model of springs: 5 s on 2 vCPUs (AMD EPYC).", "searches for saddles and their ends with a learned potential, and not DFT (235 atoms): 67 s on one shared H100.", "r²SCAN single point in our DFT code, 3 runs (235 atoms): 72 to 236 s each on 16 vCPUs (AMD EPYC, Intel Xeon).", "r²SCAN relaxation of a reaction's end in our DFT code, 8 runs (233 to 235 atoms): 120 to 1,041 s each on 16 vCPUs (AMD EPYC, AMD EPYC 9755, AMD EPYC 9R45, Intel Xeon).", "r²SCAN elastic band in our DFT code, 3 runs (235 atoms): 2,601 to 3,231 s each on 32 vCPUs (AMD EPYC 9755).", "HSE06 relaxation in our DFT code (234 atoms): 419 s on 16 vCPUs (AMD EPYC).", "HSE06 single point with a search for lower states in our DFT code (234 atoms): 46 s on one H200.", "HSE06 relaxation of a reaction's end in our DFT code, 3 runs (233 to 235 atoms): 1,040 to 1,929 s each on 16 vCPUs (AMD EPYC 9755, Intel Xeon 6975P-C, Intel Xeon Platinum 8488C).", "HSE06 elastic band in our DFT code (235 atoms): 14,641 s on 32 vCPUs (Intel Xeon).", "HSE06 single point with a search for lower states in our DFT code, 4 runs (234 to 235 atoms): 45 to 49 s each on one H100.", "HSE06 single point with a search for lower states in our DFT code (233 atoms): 1,873 s on 32 vCPUs (AMD EPYC 9755).", "HSE06 relaxation of a reaction's end in our DFT code (234 atoms): 17 s on one H100.", "HISS single point with a search for lower states in our DFT code, 5 runs (234 to 235 atoms): 58 to 94 s each on one H100.", "HISS single point with a search for lower states in our DFT code (233 atoms): 1,496 s on 32 vCPUs (Intel Xeon).", "RPBE single point with a search for lower states in our DFT code, 6 runs (233 to 235 atoms): 123 to 434 s each on 16 vCPUs (AMD EPYC, AMD EPYC 9755, Intel Xeon).", "r²SCAN+rVV10 single point with a search for lower states in our DFT code, 6 runs (233 to 235 atoms): 168 to 473 s each on 16 vCPUs (AMD EPYC, Intel Xeon).", "LC-ωPBE single point with a search for lower states in our DFT code, 4 runs (234 to 235 atoms): 88 to 186 s each on one H100.", "LC-ωPBE single point with a search for lower states in our DFT code (234 atoms): 92 s on one H200.", "LC-ωPBE single point with a search for lower states in our DFT code (233 atoms): 4,840 s on 32 vCPUs (AMD EPYC 9755).", "r²SCAN displacements of hydrogen in our DFT code, 3 runs (235 atoms): 478 to 884 s each on 16 vCPUs (AMD EPYC, Intel Xeon, Intel Xeon 6975P-C)."]}